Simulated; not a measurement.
{"formula": "Ag9Au2Sb", "space_group": "P4/mmm", "property": "relaxed structure and formation energy", "method": {"name": "r²SCAN", "program": "dft", "known_error": "On alloys and other crystals with few anions or none in our tests, it missed measured formation enthalpies by 0.05 eV per atom and volumes by 1.5% on average. Its competing phases and elements may have used any of our builds. Put on one zero, their energies agreed within 0.13 meV per atom in nine of ten, but about one magnetic run in fifty ended in another state."}, "notes": ["A learned potential took the relaxation's first steps, and DFT finished it. No distortion of lower symmetry was looked for, except any that an order of spins or orbitals brings, so the crystal may be unstable against one.", "The values with spin–orbit coupling rest on a further run, with no atom moved. All the others leave it out.", "The hull is built from a list of measured and predicted phases of these elements, in the same method. Most of those were relaxed by a learned potential and then loosely by DFT, which in a few left the potential's cell as it was.", "In our tests the cohesive energies of 22 transition metals missed by 0.4 eV per atom on average, and a compound carries its elements' errors in proportion.", "The states at the Fermi level are averaged over about 0.1 eV.", "A label such as Ag1 counts that element's sites, in the structure's order.", "The formation energy is relative to fcc Ag, fcc Au and rhombohedral Sb.", "Our list of phases has no other structure of this formula, so none was compared."], "values": {"formation_energy_eV_per_atom": -0.017, "energy_above_hull_meV_per_atom": 24, "cohesive_energy_eV_per_atom": 2.95, "band_gap_eV": 0.0, "states_at_fermi_level_per_eV_per_atom": 0.29, "unenhanced_sommerfeld_coefficient_mJ_per_K2_per_mol_of_atoms": 0.68, "density_g_per_cm3": 11.44, "volume_Å3_per_atom": 17.98, "magnetic_order": "none", "formation_energy_with_spin_orbit_eV_per_atom": -0.014, "band_gap_with_spin_orbit_eV": 0.0, "states_at_fermi_level_with_spin_orbit_per_eV_per_atom": 0.29, "dimensions_of_bonding": 3, "is_polar": false, "nearest_neighbours_Å": {"Ag–Au": 2.89, "Ag–Ag": 2.9, "Ag–Sb": 2.95}, "neighbours": {"Ag1": "4 Sb at 2.95 Å and 8 Ag at 3.02 Å [cuboctahedron]", "Ag2": "4 Au at 2.89 Å and 8 Ag (4 at 2.90 and 4 at 2.95 Å) [cuboctahedron]", "Ag3": "8 Ag at 2.90 Å and 4 Au at 2.95 Å [cuboctahedron]", "Ag4": "8 Ag (2 at 2.90, 4 at 2.95 and 2 at 3.02 Å), 2 Au at 2.90 Å and 2 Sb at 3.02 Å [cuboctahedron]", "Au": "12 Ag (4 at 2.89, 4 at 2.90 and 4 at 2.95 Å) [cuboctahedron]", "Sb": "12 Ag (4 at 2.95 and 8 at 3.02 Å) [cuboctahedron]"}, "shortest_distances_of_other_pairs_Å": {"Au–Au": 4.0}, "lowest_mixture_of_other_formulas": [{"formula": "Ag3Au", "space_group": "Pm-3m", "share_of_atoms": 0.467, "formation_energy_eV_per_atom": -0.059, "structure_is_from": "the Materials Project"}, {"formula": "Ag8Au", "space_group": "I4/mmm", "share_of_atoms": 0.45, "formation_energy_eV_per_atom": -0.03, "structure_is_from": "Alexandria"}, {"formula": "Sb", "share_of_atoms": 0.083}], "energy_above_that_mixture_meV_per_atom": 24}, "structure": {"cell": {"a": 4.169, "c": 12.413}, "sites": [["Ag", "1a", 0, 0, 0], ["Ag", "2e", 0, 0.5, 0.5], ["Ag", "2g", 0, 0, 0.338], ["Ag", "4i", 0, 0.5, 0.1762], ["Au", "2h", 0.5, 0.5, 0.3391], ["Sb", "1c", 0.5, 0.5, 0]], "relaxed_in": "r²SCAN", "before_relaxation": {"source": "a calculated one from the Alexandria database", "space_group": "P4/mmm", "cell": {"a": 4.224, "c": 12.477}, "sites": [["Ag", "1a", 0, 0, 0], ["Ag", "2e", 0, 0.5, 0.5], ["Ag", "2g", 0, 0, 0.3374], ["Ag", "4i", 0, 0.5, 0.1742], ["Au", "2h", 0.5, 0.5, 0.3381], ["Sb", "1c", 0.5, 0.5, 0]]}}, "notes_on_the_results": {"notes": ["The relaxed crystal is itself among the listed phases, one from Alexandria.", "No lower state came from starting with parallel spins."]}, "run_times": {"relaxation_and_ground_state": ["The learned potential PET-MAD, first guess at the structure, which DFT may not use (12 atoms): 14 s on 4 vCPUs (AMD EPYC).", "r²SCAN single point, 5 runs (12 atoms): from 10 s (144 k-points, light settings) to 24 s (392 k-points) on 4 vCPUs (AMD EPYC), summing to 83 s.", "r²SCAN relaxation (12 atoms, 243 k-points, 5 steps): 15 s on 16 vCPUs (AMD EPYC).", "r²SCAN single point with band energies (12 atoms, 196 k-points, bands at 121 k-points): 14 s on 16 vCPUs (AMD EPYC).", "r²SCAN single point with density of states (12 atoms, 147 k-points, 1,176-point k-mesh for the density of states): 17 s on 16 vCPUs (AMD EPYC).", "r²SCAN+SOC single point with density of states (12 atoms, 147 k-points, 1,176-point k-mesh for the density of states): 49 s on 16 vCPUs (AMD EPYC).", "Together these used 32 vCPU-minutes."]}}